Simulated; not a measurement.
{"material": "amorphous Si₀.₆Zr₀.₄O₁.₇₁N₀.₁₉ on 4H-SiC", "family": "amorphous insulators on GaN and silicon carbide", "design": {"channel": "4H-SiC", "host": "Si", "guest": "Zr", "share": 0.4, "nitrogen": 0.1}, "what": "one periodic stack of amorphous Si₀.₆Zr₀.₄O₁.₇₁N₀.₁₉ and 4H-SiC(0001), with two interfaces", "formula": "Zr14C120H24N8O70Si141", "method": "Quenched from the melt with the learned potential PET-MAD, and partly relaxed in r²SCAN with the channel's inner planes held. The barriers use this stack's line-up, HSE06 edges for the channel, and dielectric-dependent PBE0 edges for the vibrating glass. The channel is two mirrored halves, whose backs are capped with hydrogen and face each other across a gap.", "check_against_measurements": {"summary": "Barriers for holes were compared with 18 photoemission values from three groups, mostly of simple oxides on GaN. A change of insulator within one group's values was 0.63 eV off, against 1.03 eV for predicting no change, but among the metal oxides alone it was hardly better than predicting no change. Barriers for electrons failed the same check (1.6 eV off, no better than no change), and oxynitrides, the interface's own dipole and the other properties are unchecked.", "properties": {"barrier for holes": {"bar": "missed, with an error in a change of 0.63 eV, where 0.5 was allowed and predicting no change gives 1.03", "least_change_taken_as_resolved": "0.65 eV"}}, "failed": {"barrier for electrons": "an error in a change of 1.63 eV, against a bar of 0.50 and 1.60 for predicting no change"}}, "known_limit": "Against 12 measured cases on GaN and SiC, ten of this method's conduction edges were within about 0.8 eV, as often high as low. MgO's was about 3 eV too low, and that of an oxide of Al and Ti 1.5 eV too high. So a change in the barrier for electrons between insulators was no better than predicting none.", "caveats": ["By our own rule, a cell is partly crystallised if its cations' strongest Bragg peak is over half a perfect crystal's. Glassy ones have 0.15 to 0.4 of it, and some lie between.", "The hybrid's gaps of these glasses can miss those of real films by about 2 eV either way. Silica's is 9.9 eV against a measured 8.9 (Afanas'ev and Stesmans, 2000), and MgO's barriers on GaN are 2.3 eV for holes and 0.1 for electrons, against a measured 1.2 and 2.8 (Supardan and colleagues, 2019)."], "against_photoemission": "This very pair wasn't compared. In the check's SiO₂ on 4H-SiC, the insulator's conduction edge over the channel's valence edge is 0.13 eV above one group's measured value, and the barrier for holes is 0.88 eV above one group's measured value. Nitrogen moves the valence edge, and this design may miss by another amount.", "quench_ps": 13.8, "partly_crystallised": false, "strongest_bragg_peak_of_the_cations": 0.237, "barriers_ev": {"electrons": 1.76, "holes": 1.738}, "r2scan_gap_at_one_k_point_ev": 1.54, "largest_force_left_ev_angstrom": 0.053, "structure_from_learned_potential": {"lattice_angstrom": [[9.228, 5.328, 0.0], [-9.228, 5.328, 0.0], [0.0, 0.0, 44.947]], "sites_fractional": [["Si", 0.0024, 0.5078, 0.6098], ["Si", 0.1692, 0.8379, 0.6056], ["Si", 0.0033, 0.9994, 0.6105], ["Si", 0.1693, 0.3356, 0.6095], ["Si", 0.3277, 0.6678, 0.6101], ["Si", 0.3307, 0.1613, 0.6089], ["Si", 0.4994, 0.5053, 0.6085], ["Si", 0.6663, 0.8336, 0.6093], ["Si", 0.5032, 0.0032, 0.6139], ["Si", 0.6693, 0.3373, 0.6105], ["Si", 0.8351, 0.6695, 0.6092], ["Si", 0.8386, 0.171, 0.6116], ["C", 0.1665, 0.6692, 0.594], ["C", 0.3391, 0.0025, 0.5951], ["C", 0.1662, 0.1662, 0.5956], ["C", 0.3325, 0.5034, 0.5951], ["C", 0.4996, 0.8348, 0.5972], ["C", 0.4989, 0.3339, 0.597], ["C", 0.6681, 0.6686, 0.5952], ["C", 0.8357, 0.002, 0.5973], ["C", 0.6698, 0.1691, 0.5977], ["C", 0.834, 0.5024, 0.5959], ["C", 0.0002, 0.8352, 0.5946], ["C", 0.0022, 0.3381, 0.597], ["Si", 0.1667, 0.6665, 0.5529], ["Si", 0.3354, 0.0008, 0.5534], ["Si", 0.1662, 0.1662, 0.5537], ["Si", 0.333, 0.5008, 0.5535], ["Si", 0.4997, 0.8339, 0.5545], ["Si", 0.4997, 0.3332, 0.5541], ["Si", 0.6667, 0.667, 0.5534], ["Si", 0.8338, 0.0006, 0.5543], ["Si", 0.6671, 0.1667, 0.5548], ["Si", 0.8334, 0.5002, 0.5538], ["Si", 0.9996, 0.8337, 0.5531], ["Si", 0.0001, 0.3342, 0.5542], ["C", 0.1667, 0.5, 0.5398], ["C", 0.3333, 0.8333, 0.5398], ["C", 0.1667, 1.0, 0.5398], ["C", 0.3333, 0.3333, 0.5398], ["C", 0.5, 0.6667, 0.5398], ["C", 0.5, 0.1667, 0.5398], ["C", 0.6667, 0.5, 0.5398], ["C", 0.8333, 0.8333, 0.5398], ["C", 0.6667, 1.0, 0.5398], ["C", 0.8333, 0.3333, 0.5398], ["C", 0.0, 0.6667, 0.5398], ["C", 0.0, 0.1667, 0.5398], ["Si", 0.1667, 0.5, 0.4977], ["Si", 0.3333, 0.8333, 0.4977], ["Si", 0.1667, 1.0, 0.4977], ["Si", 0.3333, 0.3333, 0.4977], ["Si", 0.5, 0.6667, 0.4977], ["Si", 0.5, 0.1667, 0.4977], ["Si", 0.6667, 0.5, 0.4977], ["Si", 0.8333, 0.8333, 0.4977], ["Si", 0.6667, 1.0, 0.4977], ["Si", 0.8333, 0.3333, 0.4977], ["Si", 0.0, 0.6667, 0.4977], ["Si", 0.0, 0.1667, 0.4977], ["C", 0.1667, 0.6667, 0.4836], ["C", 0.3333, 0.0, 0.4836], ["C", 0.1667, 0.1667, 0.4836], ["C", 0.3333, 0.5, 0.4836], ["C", 0.5, 0.8333, 0.4836], ["C", 0.5, 0.3333, 0.4836], ["C", 0.6667, 0.6667, 0.4836], ["C", 0.8333, 0.0, 0.4836], ["C", 0.6667, 0.1667, 0.4836], ["C", 0.8333, 0.5, 0.4836], ["C", 0.0, 0.8333, 0.4836], ["C", 0.0, 0.3333, 0.4836], ["Si", 0.1667, 0.6667, 0.4416], ["Si", 0.3333, 0.0, 0.4416], ["Si", 0.1667, 0.1667, 0.4416], ["Si", 0.3333, 0.5, 0.4416], ["Si", 0.5, 0.8333, 0.4416], ["Si", 0.5, 0.3333, 0.4416], ["Si", 0.6667, 0.6667, 0.4416], ["Si", 0.8333, 0.0, 0.4416], ["Si", 0.6667, 0.1667, 0.4416], ["Si", 0.8333, 0.5, 0.4416], ["Si", 0.0, 0.8333, 0.4416], ["Si", 0.0, 0.3333, 0.4416], ["C", 1.0, 0.5, 0.4278], ["C", 0.1667, 0.8333, 0.4278], ["C", 0.0, 0.0, 0.4278], ["C", 0.1667, 0.3333, 0.4278], ["C", 0.3333, 0.6667, 0.4278], ["C", 0.3333, 0.1667, 0.4278], ["C", 0.5, 0.5, 0.4278], ["C", 0.6667, 0.8333, 0.4278], ["C", 0.5, 1.0, 0.4278], ["C", 0.6667, 0.3333, 0.4278], ["C", 0.8333, 0.6667, 0.4278], ["C", 0.8333, 0.1667, 0.4278], ["Si", 1.0, 0.5, 0.3856], ["Si", 0.1667, 0.8333, 0.3856], ["Si", 0.0, 0.0, 0.3856], ["Si", 0.1667, 0.3333, 0.3856], ["Si", 0.3333, 0.6667, 0.3856], ["Si", 0.3333, 0.1667, 0.3856], ["Si", 0.5, 0.5, 0.3856], ["Si", 0.6667, 0.8333, 0.3856], ["Si", 0.5, 1.0, 0.3856], ["Si", 0.6667, 0.3333, 0.3856], ["Si", 0.8333, 0.6667, 0.3856], ["Si", 0.8333, 0.1667, 0.3856], ["C", 0.1667, 0.6667, 0.3716], ["C", 0.3333, 0.0, 0.3716], ["C", 0.1667, 0.1667, 0.3716], ["C", 0.3333, 0.5, 0.3716], ["C", 0.5, 0.8333, 0.3716], ["C", 0.5, 0.3333, 0.3716], ["C", 0.6667, 0.6667, 0.3716], ["C", 0.8333, 0.0, 0.3716], ["C", 0.6667, 0.1667, 0.3716], ["C", 0.8333, 0.5, 0.3716], ["C", 0.0, 0.8333, 0.3716], ["C", 0.0, 0.3333, 0.3716], ["H", 0.1667, 0.6667, 0.3478], ["H", 0.3333, 0.0, 0.3478], ["H", 0.1667, 0.1667, 0.3478], ["H", 0.3333, 0.5, 0.3478], ["H", 0.5, 0.8333, 0.3478], ["H", 0.5, 0.3333, 0.3478], ["H", 0.6667, 0.6667, 0.3478], ["H", 0.8333, 0.0, 0.3478], ["H", 0.6667, 0.1667, 0.3478], ["H", 0.8333, 0.5, 0.3478], ["H", 0.0, 0.8333, 0.3478], ["H", 0.0, 0.3333, 0.3478], ["Si", 0.0008, 0.5023, 0.9996], ["Si", 0.1626, 0.8323, 0.9986], ["Si", 0.9962, 0.0007, 0.9979], ["Si", 0.1634, 0.3357, 0.0002], ["Si", 0.331, 0.6704, 0.9972], ["Si", 0.3314, 0.1684, 0.0077], ["Si", 0.4971, 0.506, 0.0012], ["Si", 0.6661, 0.8342, 0.0004], ["Si", 0.4991, 0.999, 0.9983], ["Si", 0.6669, 0.3423, 0.9998], ["Si", 0.8316, 0.669, 0.0007], ["Si", 0.827, 0.1737, 0.9973], ["C", 0.1668, 0.6702, 0.0137], ["C", 0.332, 0.0004, 0.0127], ["C", 0.1638, 0.1672, 0.0136], ["C", 0.3305, 0.5033, 0.0136], ["C", 0.4984, 0.8345, 0.0137], ["C", 0.498, 0.3369, 0.0144], ["C", 0.6658, 0.6687, 0.0152], ["C", 0.8321, 0.006, 0.0123], ["C", 0.6613, 0.1705, 0.0125], ["C", 0.8337, 0.503, 0.0143], ["C", 0.9986, 0.8359, 0.0131], ["C", 0.9958, 0.3327, 0.0138], ["Si", 0.1667, 0.6671, 0.0555], ["Si", 0.3333, 0.9989, 0.0563], ["Si", 0.1652, 0.1666, 0.0566], ["Si", 0.3328, 0.5018, 0.0557], ["Si", 0.4995, 0.8332, 0.0555], ["Si", 0.5004, 0.3344, 0.057], ["Si", 0.6666, 0.6675, 0.0565], ["Si", 0.8331, 0.0015, 0.0551], ["Si", 0.6664, 0.1673, 0.0553], ["Si", 0.834, 0.5005, 0.056], ["Si", 0.9993, 0.8332, 0.0555], ["Si", 0.9987, 0.333, 0.0556], ["C", 0.1667, 0.5, 0.0699], ["C", 0.3333, 0.8333, 0.0699], ["C", 0.1667, 1.0, 0.0699], ["C", 0.3333, 0.3333, 0.0699], ["C", 0.5, 0.6667, 0.0699], ["C", 0.5, 0.1667, 0.0699], ["C", 0.6667, 0.5, 0.0699], ["C", 0.8333, 0.8333, 0.0699], ["C", 0.6667, 1.0, 0.0699], ["C", 0.8333, 0.3333, 0.0699], ["C", 0.0, 0.6667, 0.0699], ["C", 0.0, 0.1667, 0.0699], ["Si", 0.1667, 0.5, 0.112], ["Si", 0.3333, 0.8333, 0.112], ["Si", 0.1667, 1.0, 0.112], ["Si", 0.3333, 0.3333, 0.112], ["Si", 0.5, 0.6667, 0.112], ["Si", 0.5, 0.1667, 0.112], ["Si", 0.6667, 0.5, 0.112], ["Si", 0.8333, 0.8333, 0.112], ["Si", 0.6667, 1.0, 0.112], ["Si", 0.8333, 0.3333, 0.112], ["Si", 0.0, 0.6667, 0.112], ["Si", 0.0, 0.1667, 0.112], ["C", 0.1667, 0.6667, 0.1261], ["C", 0.3333, 0.0, 0.1261], ["C", 0.1667, 0.1667, 0.1261], ["C", 0.3333, 0.5, 0.1261], ["C", 0.5, 0.8333, 0.1261], ["C", 0.5, 0.3333, 0.1261], ["C", 0.6667, 0.6667, 0.1261], ["C", 0.8333, 0.0, 0.1261], ["C", 0.6667, 0.1667, 0.1261], ["C", 0.8333, 0.5, 0.1261], ["C", 0.0, 0.8333, 0.1261], ["C", 0.0, 0.3333, 0.1261], ["Si", 0.1667, 0.6667, 0.1681], ["Si", 0.3333, 0.0, 0.1681], ["Si", 0.1667, 0.1667, 0.1681], ["Si", 0.3333, 0.5, 0.1681], ["Si", 0.5, 0.8333, 0.1681], ["Si", 0.5, 0.3333, 0.1681], ["Si", 0.6667, 0.6667, 0.1681], ["Si", 0.8333, 0.0, 0.1681], ["Si", 0.6667, 0.1667, 0.1681], ["Si", 0.8333, 0.5, 0.1681], ["Si", 0.0, 0.8333, 0.1681], ["Si", 0.0, 0.3333, 0.1681], ["C", 1.0, 0.5, 0.1819], ["C", 0.1667, 0.8333, 0.1819], ["C", 0.0, 0.0, 0.1819], ["C", 0.1667, 0.3333, 0.1819], ["C", 0.3333, 0.6667, 0.1819], ["C", 0.3333, 0.1667, 0.1819], ["C", 0.5, 0.5, 0.1819], ["C", 0.6667, 0.8333, 0.1819], ["C", 0.5, 1.0, 0.1819], ["C", 0.6667, 0.3333, 0.1819], ["C", 0.8333, 0.6667, 0.1819], ["C", 0.8333, 0.1667, 0.1819], ["Si", 1.0, 0.5, 0.2241], ["Si", 0.1667, 0.8333, 0.2241], ["Si", 0.0, 0.0, 0.2241], ["Si", 0.1667, 0.3333, 0.2241], ["Si", 0.3333, 0.6667, 0.2241], ["Si", 0.3333, 0.1667, 0.2241], ["Si", 0.5, 0.5, 0.2241], ["Si", 0.6667, 0.8333, 0.2241], ["Si", 0.5, 1.0, 0.2241], ["Si", 0.6667, 0.3333, 0.2241], ["Si", 0.8333, 0.6667, 0.2241], ["Si", 0.8333, 0.1667, 0.2241], ["C", 0.1667, 0.6667, 0.2381], ["C", 0.3333, 0.0, 0.2381], ["C", 0.1667, 0.1667, 0.2381], ["C", 0.3333, 0.5, 0.2381], ["C", 0.5, 0.8333, 0.2381], ["C", 0.5, 0.3333, 0.2381], ["C", 0.6667, 0.6667, 0.2381], ["C", 0.8333, 0.0, 0.2381], ["C", 0.6667, 0.1667, 0.2381], ["C", 0.8333, 0.5, 0.2381], ["C", 0.0, 0.8333, 0.2381], ["C", 0.0, 0.3333, 0.2381], ["H", 0.1667, 0.6667, 0.2619], ["H", 0.3333, 0.0, 0.2619], ["H", 0.1667, 0.1667, 0.2619], ["H", 0.3333, 0.5, 0.2619], ["H", 0.5, 0.8333, 0.2619], ["H", 0.5, 0.3333, 0.2619], ["H", 0.6667, 0.6667, 0.2619], ["H", 0.8333, 0.0, 0.2619], ["H", 0.6667, 0.1667, 0.2619], ["H", 0.8333, 0.5, 0.2619], ["H", 0.0, 0.8333, 0.2619], ["H", 0.0, 0.3333, 0.2619], ["Zr", 0.1757, 0.4399, 0.8364], ["O", 0.343, 0.6159, 0.8523], ["O", 0.6792, 0.3564, 0.6466], ["O", 0.2104, 0.1834, 0.7007], ["Zr", 0.1666, 0.4863, 0.9381], ["O", 0.4884, 0.5145, 0.6448], ["O", 0.5906, 0.4954, 0.7464], ["O", 0.8469, 0.5595, 0.8108], ["Si", 0.4788, 0.2002, 0.897], ["Zr", 0.4713, 0.6772, 0.674], ["Zr", 0.5051, 0.06, 0.8456], ["O", 0.1152, 0.2427, 0.8096], ["O", 0.6698, 0.2323, 0.8207], ["Si", 0.457, 0.9235, 0.7602], ["Si", 0.6878, 0.3428, 0.6823], ["O", 0.89, 0.3212, 0.9113], ["N", 0.5022, 0.3954, 0.8049], ["O", 0.4038, 0.0305, 0.8871], ["Zr", 0.8294, 0.824, 0.6725], ["O", 0.5289, 0.8921, 0.8535], ["O", 0.6625, 0.6639, 0.6968], ["O", 0.4938, 0.982, 0.9622], ["O", 0.8811, 0.7517, 0.7698], ["O", 0.281, 0.3222, 0.856], ["Si", 0.9145, 0.0037, 0.7272], ["O", 0.262, 0.4379, 0.9053], ["O", 0.0184, 0.4197, 0.8599], ["O", 0.75, 0.2871, 0.7604], ["O", 0.6531, 0.5427, 0.9156], ["O", 0.3712, 0.2565, 0.9076], ["O", 0.6162, 0.2311, 0.9178], ["O", 0.3172, 0.9429, 0.7656], ["Si", 0.9422, 0.4548, 0.8874], ["O", 0.1847, 0.3303, 0.6454], ["O", 0.1613, 0.3339, 0.9645], ["O", 0.3898, 0.7476, 0.7624], ["O", 0.5064, 0.0107, 0.6493], ["N", 0.0159, 0.1441, 0.7505], ["O", 0.6189, 0.6855, 0.7867], ["Si", 0.5228, 0.016, 0.693], ["O", 0.8422, 0.0335, 0.6964], ["Zr", 0.1957, 0.3356, 0.7311], ["Si", 0.5546, 0.5065, 0.7122], ["Si", 0.975, 0.1284, 0.7886], ["N", 0.3871, 0.4848, 0.7025], ["O", 0.0727, 0.5905, 0.9068], ["O", 0.3663, 0.7798, 0.9013], ["Zr", 0.6867, 0.452, 0.8387], ["O", 0.8105, 0.657, 0.9642], ["O", 0.0113, 0.4995, 0.9642], ["O", 0.5479, 0.7131, 0.8961], ["Zr", 0.1853, 0.9692, 0.6821], ["O", 0.8678, 0.1925, 0.7958], ["N", 0.688, 0.185, 0.6907], ["Si", 0.2423, 0.286, 0.893], ["O", 0.1416, 0.7513, 0.6915], ["O", 0.9868, 0.5926, 0.7598], ["O", 0.3332, 0.0347, 0.8222], ["Si", 0.2259, 0.9533, 0.7925], ["O", 0.0064, 0.9798, 0.6473], ["Si", 0.7777, 0.8165, 0.7767], ["Zr", 0.2006, 0.8029, 0.9206], ["O", 0.0175, 0.5428, 0.646], ["O", 0.816, 0.8148, 0.8962], ["N", 0.0758, 0.1515, 0.8962], ["O", 0.6856, 0.0286, 0.9153], ["O", 0.8615, 0.1787, 0.6478], ["O", 0.7686, 0.8855, 0.7448], ["Zr", 0.9137, 0.424, 0.7343], ["O", 0.8383, 0.6843, 0.6455], ["O", 0.1835, 0.5501, 0.7999], ["O", 0.5748, 0.0161, 0.7873], ["O", 0.0008, 0.0046, 0.9625], ["N", 0.3021, 0.6667, 0.6485], ["O", 0.8177, 0.4766, 0.8738], ["Si", 0.2692, 0.5782, 0.7689], ["O", 0.1687, 0.8385, 0.9626], ["O", 0.5153, 0.5087, 0.9651], ["O", 0.5503, 0.3675, 0.6933], ["O", 0.3142, 0.1426, 0.6458], ["Si", 0.4445, 0.7457, 0.8734], ["O", 0.6633, 0.3772, 0.9641], ["Zr", 0.9841, 0.974, 0.9173], ["O", 0.5099, 0.8557, 0.6908], ["Si", 0.9538, 0.6703, 0.7865], ["O", 0.9833, 0.9141, 0.7081], ["N", 0.3304, 0.6702, 0.9587], ["O", 0.1077, 0.8918, 0.9034], ["Si", 0.6738, 0.665, 0.8907], ["O", 0.8712, 0.9568, 0.7984], ["Si", 0.7159, 0.1853, 0.7894], ["Zr", 0.3363, 0.3209, 0.6689], ["O", 0.6643, 0.8268, 0.9642], ["O", 0.3776, 0.0345, 0.6949], ["Si", 0.1585, 0.6881, 0.6601], ["O", 0.5375, 0.0063, 0.731], ["O", 0.9817, 0.3112, 0.7027], ["O", 0.6461, 0.5947, 0.8583], ["O", 0.1002, 0.7965, 0.8026], ["Si", 0.6618, 0.5205, 0.9505], ["Zr", 0.5322, 0.8446, 0.9363], ["Si", 0.7442, 0.1914, 0.9273], ["O", 0.1709, 0.8355, 0.6423], ["Si", 0.5142, 0.5107, 0.7775], ["O", 0.6662, 0.8213, 0.6465], ["Si", 0.847, 0.1836, 0.6838], ["Zr", 0.3119, 0.232, 0.8185], ["N", 0.3411, 0.4648, 0.7664], ["O", 0.1896, 0.0792, 0.7862], ["O", 0.1465, 0.4956, 0.7417], ["O", 0.8226, 0.4697, 0.7004], ["O", 0.8038, 0.1899, 0.9615], ["O", 0.529, 0.2622, 0.8624]]}, "structure_after_r2scan": {"lattice_angstrom": [[9.228, 5.328, 0.0], [-9.228, 5.328, 0.0], [0.0, 0.0, 44.947]], "sites_fractional": [["Si", 0.0029, 0.5052, 0.6097], ["Si", 0.1695, 0.8353, 0.6057], ["Si", 0.0035, 0.9968, 0.6104], ["Si", 0.1698, 0.3329, 0.6096], ["Si", 0.3285, 0.6648, 0.61], ["Si", 0.3314, 0.159, 0.609], ["Si", 0.5001, 0.5022, 0.6084], ["Si", 0.6668, 0.831, 0.6095], ["Si", 0.5041, 0.0009, 0.6137], ["Si", 0.6708, 0.335, 0.6105], ["Si", 0.8356, 0.6668, 0.6088], ["Si", 0.8392, 0.1681, 0.6117], ["C", 0.1671, 0.6672, 0.594], ["C", 0.3391, 1.0, 0.5952], ["C", 0.1667, 0.1642, 0.5957], ["C", 0.3331, 0.5007, 0.5951], ["C", 0.5003, 0.8328, 0.5973], ["C", 0.5002, 0.3317, 0.597], ["C", 0.6684, 0.6664, 0.5952], ["C", 0.8357, 0.9996, 0.5973], ["C", 0.6705, 0.167, 0.5978], ["C", 0.8346, 0.5, 0.5958], ["C", 0.0012, 0.833, 0.5945], ["C", 0.0026, 0.3356, 0.5971], ["Si", 0.1668, 0.6663, 0.5529], ["Si", 0.3353, 0.0004, 0.5535], ["Si", 0.1662, 0.1658, 0.5538], ["Si", 0.333, 0.5004, 0.5536], ["Si", 0.4999, 0.8335, 0.5545], ["Si", 0.4998, 0.3327, 0.5541], ["Si", 0.6668, 0.6666, 0.5534], ["Si", 0.8337, 0.0, 0.5544], ["Si", 0.6673, 0.1663, 0.5548], ["Si", 0.8336, 0.4999, 0.5537], ["Si", 0.9998, 0.8334, 0.5531], ["Si", 0.0002, 0.3338, 0.5543], ["C", 0.1667, 0.5, 0.5398], ["C", 0.3333, 0.8333, 0.5398], ["C", 0.1667, 1.0, 0.5398], ["C", 0.3333, 0.3333, 0.5398], ["C", 0.5, 0.6667, 0.5398], ["C", 0.5, 0.1667, 0.5398], ["C", 0.6667, 0.5, 0.5398], ["C", 0.8333, 0.8333, 0.5398], ["C", 0.6667, 1.0, 0.5398], ["C", 0.8333, 0.3333, 0.5398], ["C", 0.0, 0.6667, 0.5398], ["C", 0.0, 0.1667, 0.5398], ["Si", 0.1667, 0.5, 0.4977], ["Si", 0.3333, 0.8333, 0.4977], ["Si", 0.1667, 1.0, 0.4977], ["Si", 0.3333, 0.3333, 0.4977], ["Si", 0.5, 0.6667, 0.4977], ["Si", 0.5, 0.1667, 0.4977], ["Si", 0.6667, 0.5, 0.4977], ["Si", 0.8333, 0.8333, 0.4977], ["Si", 0.6667, 1.0, 0.4977], ["Si", 0.8333, 0.3333, 0.4977], ["Si", 0.0, 0.6667, 0.4977], ["Si", 0.0, 0.1667, 0.4977], ["C", 0.1667, 0.6667, 0.4836], ["C", 0.3333, 0.0, 0.4836], ["C", 0.1667, 0.1667, 0.4836], ["C", 0.3333, 0.5, 0.4836], ["C", 0.5, 0.8333, 0.4836], ["C", 0.5, 0.3333, 0.4836], ["C", 0.6667, 0.6667, 0.4836], ["C", 0.8333, 0.0, 0.4836], ["C", 0.6667, 0.1667, 0.4836], ["C", 0.8333, 0.5, 0.4836], ["C", 0.0, 0.8333, 0.4836], ["C", 0.0, 0.3333, 0.4836], ["Si", 0.1667, 0.6667, 0.4416], ["Si", 0.3333, 0.0, 0.4416], ["Si", 0.1667, 0.1667, 0.4416], ["Si", 0.3333, 0.5, 0.4416], ["Si", 0.5, 0.8333, 0.4416], ["Si", 0.5, 0.3333, 0.4416], ["Si", 0.6667, 0.6667, 0.4416], ["Si", 0.8333, 0.0, 0.4416], ["Si", 0.6667, 0.1667, 0.4416], ["Si", 0.8333, 0.5, 0.4416], ["Si", 0.0, 0.8333, 0.4416], ["Si", 0.0, 0.3333, 0.4416], ["C", 1.0, 0.5, 0.4278], ["C", 0.1667, 0.8333, 0.4278], ["C", 0.0, 0.0, 0.4278], ["C", 0.1667, 0.3333, 0.4278], ["C", 0.3333, 0.6667, 0.4278], ["C", 0.3333, 0.1667, 0.4278], ["C", 0.5, 0.5, 0.4278], ["C", 0.6667, 0.8333, 0.4278], ["C", 0.5, 1.0, 0.4278], ["C", 0.6667, 0.3333, 0.4278], ["C", 0.8333, 0.6667, 0.4278], ["C", 0.8333, 0.1667, 0.4278], ["Si", 1.0, 0.5, 0.3856], ["Si", 0.1667, 0.8333, 0.3856], ["Si", 0.0, 0.0, 0.3856], ["Si", 0.1667, 0.3333, 0.3856], ["Si", 0.3333, 0.6667, 0.3856], ["Si", 0.3333, 0.1667, 0.3856], ["Si", 0.5, 0.5, 0.3856], ["Si", 0.6667, 0.8333, 0.3856], ["Si", 0.5, 1.0, 0.3856], ["Si", 0.6667, 0.3333, 0.3856], ["Si", 0.8333, 0.6667, 0.3856], ["Si", 0.8333, 0.1667, 0.3856], ["C", 0.1667, 0.6667, 0.3716], ["C", 0.3333, 0.0, 0.3716], ["C", 0.1667, 0.1667, 0.3716], ["C", 0.3333, 0.5, 0.3716], ["C", 0.5, 0.8333, 0.3716], ["C", 0.5, 0.3333, 0.3716], ["C", 0.6667, 0.6667, 0.3716], ["C", 0.8333, 0.0, 0.3716], ["C", 0.6667, 0.1667, 0.3716], ["C", 0.8333, 0.5, 0.3716], ["C", 0.0, 0.8333, 0.3716], ["C", 0.0, 0.3333, 0.3716], ["H", 0.1667, 0.6667, 0.3478], ["H", 0.3333, 0.0, 0.3478], ["H", 0.1667, 0.1667, 0.3478], ["H", 0.3333, 0.5, 0.3478], ["H", 0.5, 0.8333, 0.3478], ["H", 0.5, 0.3333, 0.3478], ["H", 0.6667, 0.6667, 0.3478], ["H", 0.8333, 0.0, 0.3478], ["H", 0.6667, 0.1667, 0.3478], ["H", 0.8333, 0.5, 0.3478], ["H", 0.0, 0.8333, 0.3478], ["H", 0.0, 0.3333, 0.3478], ["Si", 0.0014, 0.4998, 0.9992], ["Si", 0.1613, 0.8295, 0.9991], ["Si", 0.9962, 0.9978, 0.9983], ["Si", 0.1631, 0.3315, 0.0009], ["Si", 0.3299, 0.6666, 0.9972], ["Si", 0.3311, 0.166, 0.0075], ["Si", 0.4972, 0.5026, 0.0012], ["Si", 0.6659, 0.8312, 0.0005], ["Si", 0.4984, 0.9958, 0.9983], ["Si", 0.6662, 0.3381, 0.9999], ["Si", 0.8307, 0.6655, 0.0007], ["Si", 0.8271, 0.1701, 0.9976], ["C", 0.166, 0.6675, 0.0137], ["C", 0.3316, 0.998, 0.0128], ["C", 0.1633, 0.1641, 0.0142], ["C", 0.3305, 0.5004, 0.0136], ["C", 0.498, 0.8316, 0.0136], ["C", 0.4978, 0.3341, 0.0146], ["C", 0.6654, 0.666, 0.0152], ["C", 0.8318, 0.0032, 0.0124], ["C", 0.6611, 0.1673, 0.0126], ["C", 0.8341, 0.5001, 0.014], ["C", 0.9972, 0.8327, 0.0134], ["C", 0.9955, 0.3304, 0.0138], ["Si", 0.1665, 0.6665, 0.0554], ["Si", 0.3333, 0.9988, 0.0563], ["Si", 0.1654, 0.166, 0.0567], ["Si", 0.333, 0.5013, 0.0556], ["Si", 0.4994, 0.8326, 0.0554], ["Si", 0.5001, 0.3338, 0.057], ["Si", 0.6664, 0.667, 0.0564], ["Si", 0.8331, 0.001, 0.055], ["Si", 0.6661, 0.1667, 0.0552], ["Si", 0.8343, 0.5, 0.0558], ["Si", 0.9988, 0.8323, 0.0555], ["Si", 0.9986, 0.3327, 0.0556], ["C", 0.1667, 0.5, 0.0699], ["C", 0.3333, 0.8333, 0.0699], ["C", 0.1667, 1.0, 0.0699], ["C", 0.3333, 0.3333, 0.0699], ["C", 0.5, 0.6667, 0.0699], ["C", 0.5, 0.1667, 0.0699], ["C", 0.6667, 0.5, 0.0699], ["C", 0.8333, 0.8333, 0.0699], ["C", 0.6667, 1.0, 0.0699], ["C", 0.8333, 0.3333, 0.0699], ["C", 0.0, 0.6667, 0.0699], ["C", 0.0, 0.1667, 0.0699], ["Si", 0.1667, 0.5, 0.112], ["Si", 0.3333, 0.8333, 0.112], ["Si", 0.1667, 1.0, 0.112], ["Si", 0.3333, 0.3333, 0.112], ["Si", 0.5, 0.6667, 0.112], ["Si", 0.5, 0.1667, 0.112], ["Si", 0.6667, 0.5, 0.112], ["Si", 0.8333, 0.8333, 0.112], ["Si", 0.6667, 1.0, 0.112], ["Si", 0.8333, 0.3333, 0.112], ["Si", 0.0, 0.6667, 0.112], ["Si", 0.0, 0.1667, 0.112], ["C", 0.1667, 0.6667, 0.1261], ["C", 0.3333, 0.0, 0.1261], ["C", 0.1667, 0.1667, 0.1261], ["C", 0.3333, 0.5, 0.1261], ["C", 0.5, 0.8333, 0.1261], ["C", 0.5, 0.3333, 0.1261], ["C", 0.6667, 0.6667, 0.1261], ["C", 0.8333, 0.0, 0.1261], ["C", 0.6667, 0.1667, 0.1261], ["C", 0.8333, 0.5, 0.1261], ["C", 0.0, 0.8333, 0.1261], ["C", 0.0, 0.3333, 0.1261], ["Si", 0.1667, 0.6667, 0.1681], ["Si", 0.3333, 0.0, 0.1681], ["Si", 0.1667, 0.1667, 0.1681], ["Si", 0.3333, 0.5, 0.1681], ["Si", 0.5, 0.8333, 0.1681], ["Si", 0.5, 0.3333, 0.1681], ["Si", 0.6667, 0.6667, 0.1681], ["Si", 0.8333, 0.0, 0.1681], ["Si", 0.6667, 0.1667, 0.1681], ["Si", 0.8333, 0.5, 0.1681], ["Si", 0.0, 0.8333, 0.1681], ["Si", 0.0, 0.3333, 0.1681], ["C", 1.0, 0.5, 0.1819], ["C", 0.1667, 0.8333, 0.1819], ["C", 0.0, 0.0, 0.1819], ["C", 0.1667, 0.3333, 0.1819], ["C", 0.3333, 0.6667, 0.1819], ["C", 0.3333, 0.1667, 0.1819], ["C", 0.5, 0.5, 0.1819], ["C", 0.6667, 0.8333, 0.1819], ["C", 0.5, 1.0, 0.1819], ["C", 0.6667, 0.3333, 0.1819], ["C", 0.8333, 0.6667, 0.1819], ["C", 0.8333, 0.1667, 0.1819], ["Si", 1.0, 0.5, 0.2241], ["Si", 0.1667, 0.8333, 0.2241], ["Si", 0.0, 0.0, 0.2241], ["Si", 0.1667, 0.3333, 0.2241], ["Si", 0.3333, 0.6667, 0.2241], ["Si", 0.3333, 0.1667, 0.2241], ["Si", 0.5, 0.5, 0.2241], ["Si", 0.6667, 0.8333, 0.2241], ["Si", 0.5, 1.0, 0.2241], ["Si", 0.6667, 0.3333, 0.2241], ["Si", 0.8333, 0.6667, 0.2241], ["Si", 0.8333, 0.1667, 0.2241], ["C", 0.1667, 0.6667, 0.2381], ["C", 0.3333, 0.0, 0.2381], ["C", 0.1667, 0.1667, 0.2381], ["C", 0.3333, 0.5, 0.2381], ["C", 0.5, 0.8333, 0.2381], ["C", 0.5, 0.3333, 0.2381], ["C", 0.6667, 0.6667, 0.2381], ["C", 0.8333, 0.0, 0.2381], ["C", 0.6667, 0.1667, 0.2381], ["C", 0.8333, 0.5, 0.2381], ["C", 0.0, 0.8333, 0.2381], ["C", 0.0, 0.3333, 0.2381], ["H", 0.1667, 0.6667, 0.2619], ["H", 0.3333, 0.0, 0.2619], ["H", 0.1667, 0.1667, 0.2619], ["H", 0.3333, 0.5, 0.2619], ["H", 0.5, 0.8333, 0.2619], ["H", 0.5, 0.3333, 0.2619], ["H", 0.6667, 0.6667, 0.2619], ["H", 0.8333, 0.0, 0.2619], ["H", 0.6667, 0.1667, 0.2619], ["H", 0.8333, 0.5, 0.2619], ["H", 0.0, 0.8333, 0.2619], ["H", 0.0, 0.3333, 0.2619], ["Zr", 0.184, 0.4256, 0.835], ["O", 0.3436, 0.5979, 0.8539], ["O", 0.6845, 0.3524, 0.6465], ["O", 0.2154, 0.1764, 0.7009], ["Zr", 0.1699, 0.4724, 0.9381], ["O", 0.4892, 0.5095, 0.6448], ["O", 0.5978, 0.4862, 0.7461], ["O", 0.8555, 0.549, 0.8096], ["Si", 0.492, 0.1957, 0.8955], ["Zr", 0.4726, 0.6704, 0.6738], ["Zr", 0.522, 0.049, 0.8455], ["O", 0.1285, 0.2282, 0.8101], ["O", 0.6826, 0.2236, 0.8204], ["Si", 0.4709, 0.9145, 0.7598], ["Si", 0.6931, 0.3377, 0.6822], ["O", 0.9007, 0.3058, 0.9109], ["N", 0.5102, 0.3842, 0.8051], ["O", 0.4286, 0.0272, 0.886], ["Zr", 0.8317, 0.8186, 0.6721], ["O", 0.5321, 0.8733, 0.8527], ["O", 0.6669, 0.6578, 0.6968], ["O", 0.4931, 0.9762, 0.962], ["O", 0.8896, 0.7409, 0.7687], ["O", 0.2882, 0.3124, 0.8568], ["Si", 0.9186, 0.9949, 0.7274], ["O", 0.2743, 0.4274, 0.907], ["O", 0.0241, 0.3979, 0.8589], ["O", 0.7694, 0.28, 0.7608], ["O", 0.6552, 0.5321, 0.9154], ["O", 0.3814, 0.245, 0.9076], ["O", 0.6312, 0.2321, 0.9164], ["O", 0.328, 0.9256, 0.7668], ["Si", 0.9495, 0.4356, 0.8862], ["O", 0.1859, 0.3272, 0.6456], ["O", 0.1621, 0.3247, 0.9652], ["O", 0.4066, 0.7383, 0.7611], ["O", 0.5074, 0.006, 0.6493], ["N", 0.0242, 0.1324, 0.751], ["O", 0.6303, 0.6738, 0.7874], ["Si", 0.5263, 0.0108, 0.6926], ["O", 0.8441, 0.0265, 0.6971], ["Zr", 0.2055, 0.3244, 0.7324], ["Si", 0.5607, 0.4999, 0.712], ["Si", 0.9873, 0.1161, 0.7892], ["N", 0.3931, 0.4778, 0.7028], ["O", 0.077, 0.5727, 0.9054], ["O", 0.3689, 0.7687, 0.9014], ["Zr", 0.6969, 0.4444, 0.838], ["O", 0.8091, 0.6501, 0.9642], ["O", 0.0166, 0.4971, 0.9636], ["O", 0.5565, 0.7063, 0.8961], ["Zr", 0.1899, 0.9633, 0.6821], ["O", 0.8813, 0.1808, 0.7973], ["N", 0.6916, 0.1791, 0.6904], ["Si", 0.2523, 0.2761, 0.8936], ["O", 0.1467, 0.7452, 0.6916], ["O", 0.0041, 0.5889, 0.7593], ["O", 0.3462, 0.0176, 0.823], ["Si", 0.2388, 0.9416, 0.7934], ["O", 0.0063, 0.9764, 0.6472], ["Si", 0.7874, 0.8059, 0.7768], ["Zr", 0.1979, 0.7781, 0.9228], ["O", 0.0188, 0.5391, 0.6459], ["O", 0.8271, 0.804, 0.8973], ["N", 0.0868, 0.1398, 0.8977], ["O", 0.6878, 0.0201, 0.9154], ["O", 0.8636, 0.1719, 0.6479], ["O", 0.7744, 0.8767, 0.7454], ["Zr", 0.9259, 0.4197, 0.7337], ["O", 0.8392, 0.6796, 0.6452], ["O", 0.198, 0.5459, 0.7996], ["O", 0.5922, 0.0069, 0.7865], ["O", 0.0035, 0.0006, 0.9629], ["N", 0.3041, 0.6614, 0.6485], ["O", 0.8221, 0.4545, 0.8731], ["Si", 0.2822, 0.5713, 0.7684], ["O", 0.164, 0.833, 0.9632], ["O", 0.5158, 0.5033, 0.965], ["O", 0.5552, 0.3612, 0.6931], ["O", 0.3177, 0.14, 0.6459], ["Si", 0.4471, 0.7318, 0.8738], ["O", 0.6608, 0.369, 0.9641], ["Zr", 0.9987, 0.9612, 0.9183], ["O", 0.5108, 0.8491, 0.6904], ["Si", 0.9643, 0.6624, 0.7858], ["O", 0.9861, 0.9067, 0.7078], ["N", 0.3279, 0.6639, 0.9585], ["O", 0.1255, 0.8821, 0.9038], ["Si", 0.6822, 0.658, 0.8909], ["O", 0.8843, 0.9442, 0.7988], ["Si", 0.7317, 0.1764, 0.7895], ["Zr", 0.3359, 0.3161, 0.6688], ["O", 0.6639, 0.821, 0.9644], ["O", 0.3816, 0.0303, 0.6953], ["Si", 0.1611, 0.6826, 0.66], ["O", 0.5444, 0.0008, 0.7305], ["O", 0.9858, 0.3034, 0.7025], ["O", 0.6613, 0.5892, 0.8583], ["O", 0.1062, 0.788, 0.8031], ["Si", 0.6612, 0.5126, 0.9505], ["Zr", 0.5338, 0.8395, 0.9365], ["Si", 0.7509, 0.1837, 0.927], ["O", 0.1727, 0.8307, 0.6426], ["Si", 0.5237, 0.5002, 0.7776], ["O", 0.6676, 0.8167, 0.6467], ["Si", 0.8497, 0.176, 0.6839], ["Zr", 0.328, 0.2179, 0.8208], ["N", 0.3513, 0.4559, 0.7667], ["O", 0.2092, 0.0721, 0.7871], ["O", 0.1576, 0.4855, 0.7416], ["O", 0.8289, 0.4633, 0.7003], ["O", 0.8047, 0.1844, 0.9616], ["O", 0.5275, 0.2545, 0.8601]]}, "definitions": "The barrier for holes is the channel's valence edge less the insulator's, and that for electrons is the insulator's conduction edge less the channel's. By our own rule, the glass's valence edge passes over one filled level for every 20 anions, which in oxides usually puts it 0.2 to 0.7 eV under the highest, and with nitrogen can put it further. Its conduction edge passes over up to as many empty levels that are spread over fewer than ten atoms.", "run_times": ["r²SCAN and HSE06 on the channel's crystal (8 atoms): 8 s on 16 vCPUs (Intel Xeon).", "melt, quench and vibrations of the glass with PET-MAD, 6 runs (110 atoms): 1,999 to 2,077 s each on 4 vCPUs (AMD EPYC).", "r²SCAN relaxation of the glass in the DFT code, 6 runs (110 atoms): 209 to 580 s each on 16 vCPUs (Intel Xeon).", "levels of the glass in the DFT code, once with HSE06 and twice with dielectric-dependent PBE0, 6 runs (110 atoms): 206 to 447 s each on 16 vCPUs (AMD EPYC, Intel Xeon).", "melt and quench of the insulator on the channel with PET-MAD, 10 runs (281 atoms): 1,031 to 1,779 s each on 16 vCPUs (AMD EPYC).", "r²SCAN relaxation of the stack in the DFT code, 10 runs (377 atoms): 197 to 498 s each on 16 vCPUs (AMD EPYC, Intel Xeon)."]}